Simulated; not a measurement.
{"material": "A free film of non-polar orthorhombic (Pbcn) HfO2 with (101) faces, 5 layers of cations thick, at its crystal's own lattice, bare", "series": ["A free film of non-polar orthorhombic (Pbcn) HfO2 with (101) faces, at its crystal's own lattice, bare. What changes is the thickness.", "A free film of HfO2 with faces that come from the fluorite cube's {110}, 5 layers of cations thick, at its crystal's own lattice, bare. What changes is the phase and its face.", "A free film of a compound in the phase non-polar orthorhombic (Pbcn) with (101) faces, 5 layers of cations thick, at its crystal's own lattice, bare. What changes is the compound."], "method": "Plane-wave PAW DFT in VASP 6.6.1, with static nuclei and a 600 eV cutoff, on a neutral periodic film of Hf10O20 with 14 Å of vacuum and a dipole correction. It was cut from the crystal's r²SCAN+rVV10 structure (indexed on a cell of 4.899, 5.708 and 5.204 Å at 90.0°, 90.0° and 90.0°), with a face of 5.708 × 7.148 Å at 90.0°. Energies are on a 2×1 k-mesh that is shifted off Γ. Levels are on a 2×2 one with Γ, which can miss a band's edge, and so are HSE06's energies, as differences from r²SCAN+rVV10's. One-shot HSE06 is HSE06's energy and levels on r²SCAN+rVV10's orbitals, without self-consistency. There is no vibrational energy, substrate or electrode. The learned potential PET-MAD, with an electrostatic term of ours, relaxed 810 arrangements of a face on 3 cuts of the crystal, with the inside held, and then 84 whole films. It also relaxed 13 starts made from the forms that like films take at another thickness or strain, in a smaller cell or in a like compound. With steps from PET-MAD, r²SCAN+rVV10 relaxed 3 structures, and this is the lowest that keeps the phase. The others ended +0.14 and +0.14 eV from it. No larger cell was searched, and no other phase unless this film or a like one fell into it. Every atom was free, with no symmetry. The other functionals' values are single points on that structure and on its crystal's. By our own marks, a film keeps its phase if at most a twentieth of its middle layers' bonds break, as few are new, and as vectors they lie within 0.35 Å of the crystal's on average. A bond that moves by over 1.2 Å counts as broken.", "known_errors": ["r²SCAN+rVV10's bare surface energies, as means over Wulff shapes, against 17 measured on oxides, nearly all by calorimetry on powders: 28% off on average (our mark is 25%), and 7 are too large in size; the changes between them are 79% off (mark 50%), and 37 of 49 go the right way. This missed our marks. The measurements disagree too: monoclinic ZrO2 has 3.45 J/m² by its heat of solution (Radha et al., 2009), and 1.93 by that of adsorbing water (Drazin and Castro, 2015).", "r²SCAN+rVV10's shifts of the outer atoms, against 18 from diffraction on TiO2, Al2O3, MgO and ZnO: 64% off on average (our mark is 40%), and 12 are too large in size; 16 of 18 have the right sign. This missed our marks.", "The crystals' ionisation energies in HSE06, one-shot or self-consistent, against 9 from photoemission on oxides and GaN: 7% off on average (our mark is 10%), and 3 are too large in size; the changes between them are 71% off (mark 50%), and 24 of 27 go the right way. This missed our marks.", "A search with twice the effort, from another seed, found a lower form, by over 0.02 J/m², in 0 of 40 bare films that keep their phase. The largest gain was 0.00 J/m², or 0% of their mean surface energy.", "The records give the forms so found, but a film with no such start may have missed as much.", "In PBEsol, Quantum ESPRESSO's energies for each area differ from VASP's by 1.1% on average, in 82 of our bare films.", "On average over the 348 of our bare HfO2 films that had both, one-shot HSE06 differs from self-consistent HSE06 by 0.3% in the energy for each area, +0.05 eV (+0.6%) in the ionisation energy and +0.13 eV (+2.5%) in the gap.", "Another code, our DFT code, with its own PAW files, puts the polar, antipolar and tetragonal crystals' r²SCAN+rVV10 energies over the monoclinic's within 2.1 meV per cation of VASP's, and within 3.5%."], "thickness_at_the_crystal's_density_nm": 0.89, "r²SCAN+rVV10_phase": "Of the 30 bonds that its middle has as cut, it has broken 0, and it has made 0 new. As vectors they lie 0.20 Å from the crystal's. The coordination there is 5.8. So it keeps its phase.", "energies": {"about": "The film's energy over that of its crystal, for the area of its two faces, so it's their mean.", "surface_energy_J_per_m2": {"r²SCAN+rVV10": 2.004, "r²SCAN": 1.791, "PBEsol": 1.649, "LDA": 1.862, "one-shot HSE06": 1.678, "HSE06": 1.673, "spread_as_percent_of_the_main_value": 18}, "the_compound's_usual_phase": "monoclinic (P2₁/c)", "the_film's_energy_over_that_phase's_crystal_meV_per_cation": {"r²SCAN+rVV10": 1140.9, "r²SCAN": 1005.1, "PBEsol": 973.0, "LDA": 1133.3, "one-shot HSE06": 919.9, "HSE06": 917.6}, "its_own_crystal's_part_of_that_meV_per_cation": {"r²SCAN+rVV10": 120.4, "r²SCAN": 92.7, "PBEsol": 133.1, "LDA": 184.9, "one-shot HSE06": 65.4, "HSE06": 65.5}}, "r²SCAN+rVV10_stress": {"about": "The film's stress beyond its crystal's, as the mean of its two faces. It's positive where a face would shrink, and x is along the cell's first axis.", "surface_stress_N_per_m": {"xx": 1.8, "yy": 5.45, "xy": 0.0}}, "levels_eV": {"the_top's_vacuum_over_the_bottom's": {"r²SCAN+rVV10": 0.0, "r²SCAN": 0.0, "PBEsol": 0.0, "LDA": 0.0, "HSE06": 0.0}, "about_the_edges": "Against the vacuum beside each face. The film's own edges are its last filled and first empty levels, wherever in the film they lie. The crystal's edges are those of the bulk, placed by the mean potential at the middle layers' cations, so they leave out surface states and confinement.", "the_film's_own_edges": {"r²SCAN+rVV10": {"top": {"ionisation_energy": 6.35, "electron_affinity": 2.13}, "bottom": {"ionisation_energy": 6.35, "electron_affinity": 2.13}, "gap": 4.22}, "one-shot HSE06": {"top": {"ionisation_energy": 7.1, "electron_affinity": 1.81}, "bottom": {"ionisation_energy": 7.1, "electron_affinity": 1.82}, "gap": 5.29}, "HSE06": {"top": {"ionisation_energy": 7.03, "electron_affinity": 1.89}, "bottom": {"ionisation_energy": 7.03, "electron_affinity": 1.89}, "gap": 5.14}}, "the_crystal's_edges": {"r²SCAN+rVV10": {"top": {"ionisation_energy": 6.74, "electron_affinity": 1.36}, "bottom": {"ionisation_energy": 6.74, "electron_affinity": 1.36}, "gap": 5.38}, "one-shot HSE06": {"top": {"ionisation_energy": 7.47, "electron_affinity": 0.88}, "bottom": {"ionisation_energy": 7.48, "electron_affinity": 0.89}, "gap": 6.59}, "HSE06": {"top": {"ionisation_energy": 7.42, "electron_affinity": 0.94}, "bottom": {"ionisation_energy": 7.42, "electron_affinity": 0.94}, "gap": 6.48}}}, "r²SCAN+rVV10_structure": {"about": "Coordinations are Hoppe's effective ones, with their weighted bond lengths. An anion's charge is Bader's, with its hydrogens'. A face's anions are those down to 1.2 Å under its outer layer of cations.", "space_group_within_0.05_A": "P2", "its_cut_leaves_two_like_faces": true, "the_crystal": {"coordination": 5.9, "bond_A": 2.081, "bader_charge_e": 2.67, "anions": ["8 O on 3 cations at 2.09 Å, -1.33 e"]}, "layers_of_cations_from_the_top": {"coordination": [4.6, 5.5, 5.8, 5.5, 4.6], "bond_A": [2.043, 2.088, 2.07, 2.088, 2.043], "bader_charge_e": [2.59, 2.65, 2.65, 2.65, 2.59]}, "spacings_between_them_A": [1.458, 1.926, 1.927, 1.457], "their_changes_from_the_crystal's_percent": [-18.3, 8.0, 8.0, -18.3], "each_face's_anions_and_any_foreign_ones_inside": {"top": ["2 O on 2 cations at 2.00 Å, -1.26 e", "3 O on 3 cations at 2.14 Å, -1.34 e"], "bottom": ["2 O on 2 cations at 2.00 Å, -1.26 e", "3 O on 3 cations at 2.14 Å, -1.34 e"]}, "cell_A": [[5.708, 0.0, 0.0], [0.0, 7.148, 0.0], [0.0, 0.0, 22.2]], "fractional_positions": {"O": "0.1906 0.5161 0.6840; 0.6293 0.6593 0.6614; 0.0526 0.9972 0.6573; 0.4985 0.0427 0.6489; 0.9049 0.3088 0.6035; 0.4158 0.3502 0.5858; 0.3830 0.7247 0.5690; 0.8944 0.7691 0.5646; 0.1163 0.0657 0.5224; 0.6220 0.0818 0.5103; 0.6219 0.4847 0.4896; 0.1162 0.5007 0.4776; 0.8948 0.7974 0.4352; 0.3831 0.8417 0.4310; 0.4156 0.2163 0.4142; 0.9046 0.2578 0.3964; 0.4983 0.5239 0.3510; 0.0523 0.5692 0.3426; 0.6288 0.9073 0.3385; 0.1901 0.0503 0.3160", "Hf": "0.3140 0.7704 0.6545; 0.2127 0.2597 0.6503; 0.7808 0.0343 0.5913; 0.6967 0.5419 0.5822; 0.1615 0.7832 0.5000; 0.3284 0.2832 0.5000; 0.6966 0.0245 0.4177; 0.7807 0.5322 0.4086; 0.2124 0.3067 0.3496; 0.3136 0.7960 0.3455"}}, "run_times": ["a crystal's r²SCAN+rVV10 relaxation in VASP, with steps from PET-MAD, 3 runs (12 to 24 atoms): 415 to 482 s each on 16 vCPUs (AMD EPYC).", "a search of the faces with the learned potential PET-MAD, 4 runs (30 atoms): 168 to 442 s each on 16 vCPUs (AMD EPYC, Intel Xeon).", "a film's r²SCAN+rVV10 relaxation in VASP, with steps from PET-MAD, 3 runs (30 atoms): 292 to 377 s each on 16 vCPUs (AMD EPYC, Intel Xeon).", "relaxations with the learned potential PET-MAD, 3 runs (30 atoms): 30 to 61 s each on 8 vCPUs (AMD EPYC, Intel Xeon).", "a film's single points in VASP, in r²SCAN+rVV10, r²SCAN, PBEsol and the LDA, with Bader's charges by critic2 (30 atoms): 476 s on 16 vCPUs (AMD EPYC).", "a film's one-shot HSE06 single point in VASP, after one in r²SCAN+rVV10 (30 atoms): 229 s on 16 vCPUs (AMD EPYC).", "a film's HSE06 single point in VASP, after one in r²SCAN+rVV10 (30 atoms): 790 s on 32 vCPUs (AMD EPYC).", "a crystal's single points in VASP, in r²SCAN+rVV10, r²SCAN, PBEsol and the LDA, with Bader's charges by critic2 (12 atoms): 142 s on 8 vCPUs (Intel Xeon).", "a crystal's one-shot HSE06 single point in VASP, after one in r²SCAN+rVV10, 3 runs (12 atoms): 134 to 192 s each on 8 vCPUs (AMD EPYC, Intel Xeon).", "a crystal's HSE06 single point in VASP, after one in r²SCAN+rVV10, 3 runs (12 atoms): 583 to 905 s each on 32 vCPUs (AMD EPYC, Intel Xeon).", "a crystal's single points in VASP, in r²SCAN+rVV10, r²SCAN, PBEsol and the LDA, with Bader's charges by critic2, 2 runs (12 atoms): 176 to 228 s each on 16 vCPUs (AMD EPYC).", "a crystal's r²SCAN+rVV10 relaxation in VASP, with steps from PET-MAD, 6 runs (12 atoms): 264 to 519 s each on 8 vCPUs (AMD EPYC)."]}